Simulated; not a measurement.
{"formula": "BaNi", "space_group": "Cmcm", "property": "relaxed structure and formation energy", "method": {"name": "r²SCAN", "program": "dft", "known_error": "On layered and molecular crystals in our tests, it missed measured formation enthalpies by 0.09 eV per atom on average, and without dispersion forces made volumes 4% too large. Its competing phases and elements may have used any of our builds. Put on one zero, their energies agreed within 0.13 meV per atom in nine of ten, but about one magnetic run in fifty ended in another state."}, "notes": ["A learned potential took the relaxation's first steps, and DFT finished it. No distortion of lower symmetry was looked for, except any that an order of spins or orbitals brings, so the crystal may be unstable against one.", "The hull is built from a list of measured and predicted phases of these elements, in the same method. Most of those were relaxed by a learned potential and then loosely by DFT, which in a few left the potential's cell as it was.", "In our tests the cohesive energies of 22 transition metals missed by 0.4 eV per atom on average, and a compound carries its elements' errors in proportion.", "The states at the Fermi level are averaged over about 0.1 eV.", "The formation energy is relative to bcc Ba and ferromagnetic fcc Ni."], "caution": "Some of these results are doubtful; see the notes after them.", "structure": {"cell": {"a": 4.357, "b": 14.395, "c": 4.27}, "sites": [["Ba", "4c", 0, 0.1215, 0.25], ["Ni", "4c", 0, 0.4744, 0.25]], "relaxed_in": "r²SCAN", "before_relaxation": {"source": "a calculated one, made by putting other elements into a structure from the Materials Project or the Crystallography Open Database and relaxing it with the learned potential PET-OMat", "space_group": "Cmcm", "cell": {"a": 4.598, "b": 11.661, "c": 4.391}, "sites": [["Ba", "4c", 0, 0.1409, 0.25], ["Ni", "4c", 0, 0.4633, 0.25]]}}, "values": {"formation_energy_eV_per_atom": 0.08, "energy_above_hull_meV_per_atom": 94, "cohesive_energy_eV_per_atom": 3.27, "band_gap_eV": 0.0, "states_at_fermi_level_per_eV_per_atom": 0.52, "unenhanced_sommerfeld_coefficient_mJ_per_K2_per_mol_of_atoms": 1.22, "density_g_per_cm3": 4.86, "volume_Å3_per_atom": 33.48, "magnetic_order": "antiferromagnetic", "kind_of_order_is_decided_in_this_method": false, "net_moment_μB_per_formula_unit": 0.0, "dimensions_of_bonding": 2, "is_polar": false, "nearest_neighbours_Å": {"Ni–Ni": 2.26, "Ba–Ni": 3.04}, "neighbours": {"Ba": "6 Ni (2 at 3.04 and 4 at 3.35 Å)", "Ni": "2 Ni at 2.26 Å (142° apart) and 6 Ba (2 at 3.04 and 4 at 3.35 Å)"}, "energy_above_that_mixture_meV_per_atom": 94}, "notes_on_the_results": {"notes": ["The crystal's relaxation moved far from the starting structure.", "The strongest bonds, judged by their lengths, form layers, and the shortest contact between those is Ba–Ba at 4.80 Å.", "Another structure of this formula, one from OQMD in space group P6_3/mmc, lies 60 meV per atom below the crystal. That structure has a formation energy of 0.020 eV per atom and 32.8 Å³ per atom, and is listed with 8 atoms in its primitive cell. On its own mesh of k-points, that structure's gap is zero in r²SCAN.", "The magnetic order is undecided, since the lowest states are too close to rank with confidence. DFT often gives a metal weak moments that the real one lacks, so this one's may not be real."]}, "run_times": {"relaxation_and_ground_state": ["The learned potential PET-OMat, first guess at the structure, which DFT may not use (4 atoms): 12 s on 4 vCPUs (AMD EPYC).", "r²SCAN single point, 15 runs: from 5 s (4 atoms, 72 k-points, spin-polarised) to 71 s (4 atoms, 280 k-points, spin-polarised, light settings) on 4 vCPUs, summing to 5.0 min.", "r²SCAN single point, 4 runs (8 atoms, spin-polarised, light settings): from 6 s (144 k-points) to 9 s (128 k-points) on 16 vCPUs (AMD EPYC), summing to 27 s.", "r²SCAN relaxation, 3 runs (spin-polarised): from 41 s (8 atoms, 832 k-points, 7 steps) to 66 s (4 atoms, 1,664 k-points, 7 steps) on 16 vCPUs (AMD EPYC), summing to 2.5 min.", "r²SCAN relaxation, 4 runs: from 23 s (4 atoms, 270 k-points, spin-polarised, 5 steps) to 84 s (4 atoms, 1,664 k-points, 7 steps) on 4 vCPUs, summing to 3.3 min.", "r²SCAN single point with band energies (8 atoms, 832 k-points, bands at 186 k-points, spin-polarised): 5 s on one H100 GPU.", "Together these used 81 vCPU-minutes and 5 s of an H100."]}}